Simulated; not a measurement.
{"step": "SiH2SiH2* → 2 SiH2*", "face": "CoSi₂(110)", "about": "Part of a network of reactions for the thermal atomic layer deposition of CoSi2 on itself. The slab was cut from the crystal at rev-vdW-DF2's lattice (a = 5.349 Å), and is 7.6 Å thick, with its lowest 60% of atoms held and Co and Si outermost. In rev-vdW-DF2 its surface energy is 16% above that of the lowest face that was tried, (111), at chemical potentials midway between those of the film's equilibria with its two neighbouring solids. In rev-vdW-DF2's tests of this slab with Cl, CO and an adatom, a finer k-mesh than the energies' moved an energy of adsorption by up to 0.03 eV (1.8%), a wider cell (where the site was the same) by 0.02 eV (1.3%), and more held layers by 0.03 eV (1.8%), where the percentages are of those energies' mean size.", "method": "Plane-wave PAW DFT in our DFT code. rev-vdW-DF2 made the structures and vibrations, from starts that learned potentials proposed, and r²SCAN+rVV10, optB88-vdW and RPBE are single points on those structures. optB88-vdW is close kin to rev-vdW-DF2, so their agreement shows little, and RPBE has no dispersion, so it binds large fragments too weakly. A star marks what is adsorbed. Each fragment is alone in its cell on a clean face, where a film that grows is crowded and rough. Energies are electronic, with no zero-point energy unless they say so. The slab is Co30Si60, with its lowest 54 atoms held, in a cell of 1.21 nm² by 25 Å, with a dipole correction. Its k-mesh is 2×2 shifted for structures and 3×3 shifted for energies, which are extrapolated from a Gaussian smearing of 0.2 eV. Each energy had a search for lower electronic states. rev-vdW-DF2's also tested for a magnet, and the other methods have spin only where it found one. Wavenumbers are with the slab held still, so by the reduced mass the stretch of a bond to one of its atoms is too low, by up to about half where that atom is much the lighter. Reactants and products are each at their lowest found, and apart, from runs that aren't among those timed here. Atoms count as bonded within 1.22 times the sum of their covalent radii plus 0.1 Å, and hollows of different stacking aren't told apart.", "search": "The learned potential PET-MAD began 18 scans and 40 guesses with the bonds half made, and refined the lowest, which it also tried at 24 other places. Another learned potential climbed from 32 copies of the lowest tops. A second search began from a low pose of SiH2SiH2* that DFT had relaxed, and DFT also tried pulling that apart. DFT tried 3 of the lowest paths, and a lower one may exist. Moves between sites and conformers are taken to be faster than the step. One calculator jumped between all these structures, which is the likely cause of any warning on its trajectory's energy.", "known_errors": ["Against 15 barriers of small molecules on Ru, Rh, Ir and NiAl, derived from measurements (three are those of functionals that match molecular beams, one of them RPBE), the mean absolute error was 0.41 eV (46% of the mean size) in rev-vdW-DF2, 0.50 (55%) in r²SCAN+rVV10, 0.35 (39%) in optB88-vdW and 0.16 (18%) in RPBE. On average rev-vdW-DF2 put the 7 from the gas 0.56 eV (77%) too low, the 5 splittings on the surface 0.29 eV (31%) too low and the 3 recombinations 0.28 eV (22%) too high. In rev-vdW-DF2, 29 differences between them of over 0.2 eV (0.87 on average) were 58% off, and 86% had the right sign. So rev-vdW-DF2 missed our pass mark (0.2 eV and 25%, with differences under 50% off and 85% right in sign). RPBE met it. Trends between faces are barely tested. No measured case had a halogen, a precursor or a large ligand, or was on Mo or a silicide.", "A random 162 steps were searched again on PET-MAD alone, about three times as hard and from another seed. In rev-vdW-DF2 its top was over 0.1 eV lower (about 14% of a typical barrier) in 24, and that much higher in 11. Only 10 of the lower ones were converged saddles that lead to the products, and those were at most 0.5 eV lower.", "As a test of the program alone, VASP made r²SCAN+rVV10 single points on the same structures for 1099 steps of smaller fragments without spin. Its barriers differed from our DFT code's by a mean 0.004 eV (0.6% of their mean size), and by at most 0.03."], "outcome": "The top is a saddle that was converged on DFT's forces, with a negative curvature along its mode. DFT relaxations from its two sides gave the structures before and after it. Those could stop at 0.05 eV/Å, so either may be a shelf and no true minimum.", "top_above_the_reactants_eV": {"rev-vdW-DF2": 0.96, "r²SCAN+rVV10": 1.15, "optB88-vdW": 0.83, "RPBE": 0.93, "range": "0.32 eV, 33% of their mean size (0.32 eV without RPBE)"}, "reaction_energy_eV": {"rev-vdW-DF2": 0.42, "r²SCAN+rVV10": 0.36, "optB88-vdW": 0.5, "RPBE": 0.39, "range": "0.14 eV, 34% of their mean size (0.14 eV without RPBE)", "signs": "agree"}, "rates": {"about": "By transition-state theory, at kT/h over the highest in free energy of the top and the two sides, with no tunnelling, diffusion or count of equivalent paths. Where two fragments meet, a constant is per site, and is to be multiplied by both coverages. The adsorbate's atoms vibrate harmonically on a rigid slab, with imaginary modes and those under 50 cm⁻¹ raised to that, which understates the entropy of what is loosely bound.", "°C": [200, 300, 400], "forward": {"rev-vdW-DF2_zero_point_change_to_the_top_eV": 0.0, "rev-vdW-DF2_prefactor_over_the_top_at_300_°C_per_s": "2.1e+13", "log10_rate_constant_per_s": {"rev-vdW-DF2": [3.0, 4.8, 6.1], "r²SCAN+rVV10": [1.0, 3.2, 4.7], "optB88-vdW": [4.4, 6.0, 7.1], "RPBE": [3.3, 5.1, 6.4], "range": [3.4, 2.8, 2.4], "range_without_RPBE": [3.4, 2.8, 2.4]}}, "backward": {"rev-vdW-DF2_zero_point_change_to_the_top_eV": 0.02, "rev-vdW-DF2_prefactor_over_the_top_at_300_°C_per_s": "1.5e+13", "log10_rate_constant_per_s": {"rev-vdW-DF2": [7.1, 8.2, 9.0], "r²SCAN+rVV10": [4.5, 6.0, 7.1], "optB88-vdW": [9.4, 10.1, 10.6], "RPBE": [7.1, 8.2, 9.0], "range": [4.9, 4.1, 3.5], "range_without_RPBE": [4.9, 4.1, 3.5]}}}, "in_rev-vdW-DF2": {"apart": {"SiH2SiH2*": "Si to 1 Co and 1 Si (×2); H to 1 Co (×2)", "SiH2*": "Si to 1 Co and 2 Si; H to 1 Co"}, "along_the_path": {"before": {"eV_against_the_top_on_the_structures_mesh": -0.67, "parting_Si1–Si4_Å": 2.64, "bonded": "Si to 1 Co and 1 Si (×2)"}, "top": {"eV_against_the_top_on_the_structures_mesh": 0.0, "parting_Si1–Si4_Å": 3.99, "bonded": "Si to 1 Co and 1 Si; Si to 2 Si"}, "after": {"eV_against_the_top_on_the_structures_mesh": -0.15, "parting_Si1–Si4_Å": 4.69, "bonded": "Si to 1 Co and 2 Si; Si to 2 Si"}}, "at_the_top": {"bonds_to_the_slab_Å": {"Si1–Co(s)": [2.28], "Si1–Si(s)": [2.35], "Si4–Si(s)": [2.37, 2.49]}, "own_bonds_Å": {"Si1–H2": 1.5, "Si1–H3": 1.49, "Si4–H5": 1.49, "Si4–H6": 1.5}, "bader_charge_e": 0.12, "bader_charges_e": {"Si1": 1.41, "H2": -0.63, "H3": -0.65, "Si4": 1.27, "H5": -0.63, "H6": -0.63}, "work_function_eV": {"clean": 5.09, "with_it": 4.9}, "d_band_centre_of_the_bonded_atoms_when_clean_eV": -1.17, "largest_move_of_a_slab_atom_Å": 0.18, "wavenumbers_cm-1": "7 82 140 186 293 324 392 431 435 449 524 527 882 909 2100 2103 2133 2137", "structure_Å": "Si1 0.00 0.00 1.89; H2 0.84 -0.31 3.09; H3 -1.42 0.15 2.34; Si4 2.87 2.77 1.77; H5 3.61 1.59 2.30; H6 2.25 3.51 2.92; Co(s) 1.05 0.98 0.12; Si(s) 0.42 -1.41 0.05; Si(s) 1.58 3.15 -0.18; Si(s) 4.19 3.99 0.05"}}, "doubts": ["Some of these results are doubtful; see the notes after them."], "notes_on_the_results": {"doubts": ["On a rigid slab the saddle has no imaginary mode, so its lowest one is left out of the rates."]}, "run_times": ["a search for a fragment's poses with the learned potential PET-MAD (96 atoms): 505 s on 16 vCPUs (Intel Xeon).", "a search for a step's saddles with the learned potential PET-MAD, 2 runs (96 atoms): 736 to 1,380 s each on 16 vCPUs (AMD EPYC).", "rev-vdW-DF2 search for a saddle and its ends in our DFT code, with the learned potential PET-MAD choosing the steps, 3 runs (96 atoms): 583 to 1,198 s each on 16 vCPUs (AMD EPYC, Intel Xeon).", "rev-vdW-DF2 relaxation of a slab in our DFT code (90 atoms): 25 s on 16 vCPUs (AMD EPYC).", "rev-vdW-DF2 single point on a slab in our DFT code, with a search for lower electronic states, 3 runs (90 to 96 atoms): 59 to 807 s each on 16 vCPUs (AMD EPYC, Intel Xeon).", "r²SCAN+rVV10 single point on a slab in our DFT code, with a search for lower electronic states, 2 runs (90 to 96 atoms): 132 to 139 s each on 16 vCPUs (AMD EPYC).", "optB88-vdW single point on a slab in our DFT code, with a search for lower electronic states, 2 runs (90 to 96 atoms): 52 to 154 s each on 16 vCPUs (Intel Xeon).", "RPBE single point on a slab in our DFT code, with a search for lower electronic states, 2 runs (90 to 96 atoms): 38 to 47 s each on 16 vCPUs (AMD EPYC).", "searches for saddles and their ends with a learned potential, and not DFT (96 atoms): 18 s on one shared H100.", "rev-vdW-DF2 force constants of an adsorbate by finite differences in our DFT code (96 atoms): 592 s on 16 vCPUs (Intel Xeon)."]}